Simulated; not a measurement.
{"formula": "GdCuAs2", "space_group": "P4/nmm", "property": "altermagnetism and spin splitting", "method": {"name": "r²SCAN", "program": "dft", "known_error": "Its classing of a given order agreed with a second analysis for all 137 antiferromagnets in our tests, so it is as sure as the calculated order and structure."}, "notes": ["The remaining notes are on the crystal's structure and ground state.", "r²SCAN can choose the wrong magnetic order in a metal."], "values": {"is_altermagnet": false, "largest_spin_moment_within_a_sphere_μB": 7.04}, "structure": {"origin_choice": 2, "cell": {"a": 3.904, "c": 9.984}, "sites": [["Gd", "2c", 0.25, 0.25, 0.2632], ["Cu", "2a", 0.75, 0.25, 0], ["As", "2b", 0.75, 0.25, 0.5], ["As", "2c", 0.25, 0.25, 0.8455]], "relaxed_in": "r²SCAN", "starting_structure": "a calculated one from the Materials Project"}, "ground_state": {"method": "r²SCAN", "program": "dft", "energy_above_hull_meV_per_atom": 0, "magnetic_order": "antiferromagnetic"}, "notes_on_the_results": {"notes": ["In the calculated order, spins are parallel out to 3.90 Å, and opposed in all of the Gd–Gd pairs at 5.48 Å and in none at 5.52 Å. The real crystal's pattern can be another.", "It isn't an altermagnet, since a translation takes one spin's atoms to the other's, which makes the two spins' bands the same at every k-point. None of the orders that were searched is one."]}}